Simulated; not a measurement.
{"formula": "V2O5", "space_group": "P2_1/m", "property": "point defect", "of": {"defect": "F on O's site", "site": ["O", "2e", 0.6765, 0.25, 0.0038]}, "method": {"name": "HSE06 supercell at one k-point, with the atoms held where r²SCAN+rVV10 left them after a search in PBEsol, and corrected for its size", "program": "VASP 6.6.1, with our DFT code for the band gap and the permittivities, and pydefect 0.10.1 for the correction", "known_error": "Twenty donors' levels were 0.13 eV from measured ones on average, but the eight deeper than 0.1 eV were 0.3 off and the worst 1.2."}, "notes": ["Charges from +1 to −1 were calculated, in a supercell of 84 atoms whose images lie 10.0 Å apart. There, at one mean-value k-point, away from Γ, VASP relaxed nine defect structures with PBEsol, and then, with r²SCAN+rVV10, the best at each charge that the defect held. A relaxation stops, often at its first step in the second functional, once it is predicted to gain under 4 meV more in the first or 8 meV in the second, and that gain is counted. One that runs out of steps may have up to 50 meV left. The size correction (after Kumagai and Oba) uses a static permittivity of 6 to 48 by axis. Of three sites it is on the one that is lowest at a charge of +1, by 0.16 and 0.25 eV in PBEsol. Its other charges were started only there, and on another site its levels may differ. Of the five sites that O has, only three were calculated.", "Only the nearest neighbours are listed, so longer bonds may be left out.", "In such a compound of V, HSE06's gap may be too wide as well as too narrow, and the levels' depths err with it.", "The remaining notes are on the crystal's structure and ground state.", "The measured crystal that matches it was made under high pressure, and may be only metastable at normal pressure.", "A real form can lie above another if it is made at high pressure or temperature. DFT can also misrank two forms, as r²SCAN puts rutile above anatase, and hcp Co above bcc.", "The gap in r²SCAN+rVV10 is typically 20 to 30% too narrow, by our tests."], "caution": "Some of these results are doubtful; see the notes after them.", "values": {"host_band_gap_eV": 2.89, "stable_charges": [1, 0], "further_charges_may_be_stable": true, "transition_levels": [{"charges": "+1/0", "above_valence_band_eV": 2.07, "below_conduction_band_eV": 0.82}]}, "structure": {"cell": {"a": 6.261, "b": 3.537, "c": 7.043, "beta": 90.46}, "sites": [["V", "2e", 0.1953, 0.25, 0.4002], ["V", "2e", 0.742, 0.25, 0.2181], ["O", "2e", 0.0369, 0.25, 0.1983], ["O", "2e", 0.261, 0.25, 0.6958], ["O", "2e", 0.4397, 0.25, 0.3242], ["O", "2e", 0.6765, 0.25, 0.0038], ["O", "2e", 0.8542, 0.25, 0.5325]], "relaxed_in": "r²SCAN+rVV10", "starting_structure": "a measured one from the Crystallography Open Database"}, "ground_state": {"method": "r²SCAN+rVV10", "program": "our DFT code", "energy_above_hull_meV_per_atom": 16, "magnetic_order": "none"}, "notes_on_the_results": {"notes": ["VASP then ran HSE06 on three of the defect's structures and on the perfect cell, with the atoms held. Those are the states that were stable in r²SCAN or might become so, and the hybrid hasn't tested any other charge. The valence-band top is the perfect cell's highest level, moved by r²SCAN's step from its k-point to the true top, and the gap of 2.9 eV is HSE06's by our DFT code.", "As the Fermi level rises through the gap, the defect's charge goes from +1 to 0. (+1/0) lies 2.07 eV above the valence-band top and 0.82 eV below the conduction-band bottom. No negative state was found to be stable in the gap (but no starting structure put a second electron into the first one's distortion).", "Counting from the valence-band top, the study from r²SCAN+rVV10's energies, in the same gap, has (+1/0) at 2.53 eV. That study's energy at a charge of 0 isn't plain r²SCAN's, whose self-interaction tends to spread a carrier. The trapped electron's energy is taken from its orbital, as calculated in the same structure without that carrier. Not all of that study's levels are settled.", "At a charge of +1, it has 1 V at 1.72 Å, where O had 1 V at 1.56 Å. At a charge of 0, with one unpaired electron and 62% of the atoms' spin on one V, it has 1 V at 1.73 Å, where O had 1 V at 1.56 Å.", "At a charge of 0, HSE06 leaves a force of 1.6 eV/Å, net of any in the perfect cell, on an atom, so that state might gain up to some tenths of an eV by relaxing. With self-interaction taken out, the study in r²SCAN traps an electron 0.36 eV from the conduction-band bottom, at a charge of 0. Methods can differ by half an eV or more on such a carrier, even on one structure.", "At a charge of −1 the extra electrons spread widely from each of the search's usual starting structures that settled in PBEsol, whose conduction band lies too low. So three distorted starting structures were relaxed again at a k-point where that band lies 0.33 eV higher. None gave a settled structure with those electrons localised in the gap. A DX centre isn't ruled out.", "The remaining notes are on the crystal's structure and ground state.", "The crystal lies 16 meV per atom above another structure of this formula, one from our own calculations in space group P4/n."]}, "run_times": {"this_property": ["Our DFT code, r²SCAN single point, 2 runs (14 atoms): 8 s (60 k-points) and 17 s (252 k-points) on 4 vCPUs.", "Our DFT code, r²SCAN single point with band energies (14 atoms, 60 k-points, bands at 137 k-points): 7 s on 16 vCPUs (AMD EPYC).", "Our DFT code, r²SCAN single point with band energies, 4 runs (14 atoms): from 6 s (60 k-points, bands at 10 k-points) to 11 s (108 k-points, bands at 4 k-points) on 4 vCPUs, summing to 37 s.", "Our DFT code, HSE06 single point with band energies (14 atoms, 72 k-points, bands at 6 k-points): 93 s on 16 vCPUs (AMD EPYC).", "Our DFT code, r²SCAN DFPT Γ-point phonons, permittivity and Born charges with their ground state (14 atoms, 96 k-points, further k-points of its own for the field's response): 23 s on 16 vCPUs (AMD EPYC).", "pydefect, finite-size charge corrections, 12 runs: 2 to 4 s each on 4 vCPUs, summing to 31 s.", "Its runs, timed or not, include those on the perfect crystal, and the semilocal search for the defect's structures."]}}